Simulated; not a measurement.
{"formula": "Cs6Cr2O7", "space_group": "P2_1/c", "property": "refractive index and optical absorption", "method": {"name": "r²SCAN+U by independent particles, moved to HSE06's gap, without excitons, local fields, phonons or spin–orbit coupling", "program": "dft", "known_error": "We have no test on magnets, and in our tests on 54 other crystals with direct gaps over 1.2 eV, it missed the refractive index measured below the gap by 3% on average."}, "notes": ["In a magnet one shift for all transitions is crude, and those within an ion's own shell, which colour many such crystals, are missing.", "The onsets share the error of HSE06's gap. In our tests on 44 magnetic insulators of 3d metals, HSE06 missed the measured gap, mostly an edge of absorption, by 0.7 eV on average, and was usually too wide.", "Coordinates of k are in the reciprocal axes of the conventional cell.", "The remaining notes are on the crystal's structure and ground state.", "In our tests on oxides, the gap in r²SCAN with a U missed measured ones by 0.5 eV on average, and was about as often too wide as too narrow.", "r²SCAN+U can choose the wrong magnetic order, or give one to a crystal that really has none."], "values": {"refractive_index_at_long_wavelengths": 1.8, "electronic_permittivity": 3.24, "refractive_index_at_589_nm": 1.84, "refractive_index_at_589_nm_by_polarisation": {"along b": 1.83, "nearly perpendicular to the ab plane": 1.84, "at 4° from a": 1.86}, "birefringence_at_long_wavelengths": 0.025, "birefringence_at_589_nm": 0.027, "abbe_number": 25, "onset_of_direct_absorption_at_1_per_μm_eV": 3.45, "onset_above_band_gap_eV": 0.03, "onset_of_direct_absorption_at_10_per_μm_eV": 3.8, "direct_absorption_at_589_nm_per_μm": 0, "efficiency_of_an_ideal_solar_cell_0.5_μm_thick_by_direct_absorption_percent": 1.3}, "structure": {"cell": {"a": 7.238, "b": 9.807, "c": 12.167, "beta": 125.62}, "sites": [["Cs", "4e", 0.0993, 0.215, 0.2204], ["Cs", "4e", 0.2967, 0.5263, 0.0494], ["Cs", "4e", 0.4595, 0.145, 0.0846], ["Cr", "4e", 0.1719, 0.6331, 0.6274], ["O", "2a", 0, 0, 0], ["O", "4e", 0.0012, 0.7189, 0.0687], ["O", "4e", 0.2313, 0.5828, 0.7835], ["O", "4e", 0.4228, 0.6598, 0.6386]], "relaxed_in": "r²SCAN+U (U = 1 eV on Cr)", "starting_structure": "a calculated one from the Materials Project"}, "ground_state": {"method": "r²SCAN+U", "program": "dft", "energy_above_hull_meV_per_atom": 0, "magnetic_order": "antiferromagnetic"}, "notes_on_the_results": {"notes": ["Every transition is moved up by 1.42 eV, which makes the least direct gap 3.42 eV, as in HSE06. That is also its band gap.", "The transition across r²SCAN+U's least direct gap, at the zone-boundary point k = (0, 0.5, 0), is weak: its Kane energy 2|p|²/m is 0.02 eV, as a mean over polarisations. That is summed over the 2 transitions within about 0.03 eV of the lowest. No transition at that point up to 3.0 eV higher has a mean Kane energy of 1 eV.", "The polarisations' onsets lie close together: their spread, from where one reaches 1 per μm to where all do, is 0.04 eV.", "Up to 10 eV, the mean ε₂, smoothed, has 5 peaks, of which the lowest in energy and the most prominent are 1.0 at 3.9 eV, 1.9 at 6.1 eV, 4.3 at 7.8 eV and 5.0 at 9.0 eV."]}, "run_times": {"this_property": ["HSE06 single point with band energies (30 atoms, 12 k-points, bands at 8 k-points, spin-polarised): 4.0 min on 32 vCPUs (AMD EPYC).", "r²SCAN+U single point with independent-particle optics, 2 runs (30 atoms, 54 k-points, spin-polarised): 2.9 min (1 k-point for the optics, 71 empty bands) and 63 min (150 empty bands) on 16 vCPUs (AMD EPYC).", "Together these used 20 vCPU-hours."]}}